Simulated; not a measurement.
{"formula": "Sr2HfTcO6", "space_group": "Fm-3m", "property": "electric field gradients and quadrupole couplings", "method": {"name": "r²SCAN", "program": "dft", "known_error": "In our tests on 74 crystals, none a known magnet or with a U, 83 quadrupole couplings lay typically 10% from the measured ones, but small ones can be far off, and in four salts with nearly degenerate d orbitals Fe's Mössbauer splittings were mostly 1.6 to 3 times too large."}, "notes": ["The gradients are for atoms at rest. Vzz is the tensor's principal value of largest size. A coupling is the size of eQVzz/h, for the isotope's tabulated quadrupole moment Q (Stone, IAEA, INDC(NDS)-0833, 2021).", "Spin–orbit coupling is left out, which can move the gradients at and beside Hf. In our tests it moved some heavy elements' by next to nothing, and Bi's in Bi₂Se₃ by over half.", "The remaining notes are on the crystal's structure and ground state.", "r²SCAN can choose the wrong magnetic order, or give one to a crystal that really has none."], "caution": "The crystal's structure or ground state is in some doubt; see the notes after the results.", "structure": {"cell": {"a": 8.082}, "sites": [["Sr", "8c", 0.25, 0.25, 0.25], ["Hf", "4a", 0, 0, 0], ["Tc", "4b", 0.5, 0.5, 0.5], ["O", "24e", 0.2536, 0, 0]], "relaxed_in": "r²SCAN", "starting_structure": "a calculated one from the Alexandria database"}, "values": {"sites": {"Sr": {"Vzz_1e21_V_per_m2": -0.017, "asymmetry": 0.0, "isotope": "87Sr", "quadrupole_coupling_size_MHz": 0.124, "highest_NQR_line_MHz": 0.021}, "Hf": {"Vzz_1e21_V_per_m2": -0.36, "asymmetry": 0.0, "isotope": "177Hf", "quadrupole_coupling_size_MHz": 29.6, "highest_NQR_line_MHz": 6.34}, "Tc": {"Vzz_1e21_V_per_m2": -0.17, "asymmetry": 0.0, "isotope": "99Tc", "quadrupole_coupling_size_MHz": 0.53, "highest_NQR_line_MHz": 0.088}, "O": {"Vzz_1e21_V_per_m2": 3.22, "asymmetry": 0.08, "Vzz_axis": "along ⟨100⟩ (along its bonds to Hf and Tc)", "isotope": "17O", "quadrupole_coupling_size_MHz": 1.99, "highest_NQR_line_MHz": 0.598}}}, "ground_state": {"method": "r²SCAN", "program": "dft", "energy_above_hull_meV_per_atom": 20, "magnetic_order": "antiferromagnetic"}, "notes_on_the_results": {"notes": ["Among the atoms of O, Vzz lies along 3 different directions.", "By Löwdin's projections, O's p orbital along the axis of Vzz holds 1.59 electrons, and the two across it 1.70 each on average. These counts move charge from anions to cations, so they compare only between sites with like neighbours, and to about 0.03 electron. In our tests an imbalance of under 0.2 electron followed the gradient poorly.", "The gradients are those of the magnetic state, whose order, uneven filling of the orbitals or slight distortion can give a site a gradient or an asymmetry that the structure's symmetry forbids. Where it makes a site's atoms differ, the largest is given. Vzz runs from +3.10 to +3.22 at O. An NQR line leaves out the hyperfine field of that order, which would split it.", "The remaining notes are on the crystal's structure and ground state.", "Without a U, the gap in r²SCAN of a compound with moments on an open d shell can be several times too narrow."]}, "run_times": {"this_property": ["r²SCAN single point with electric field gradients (20 atoms, 150 k-points, spin-polarised): 22 s on 16 vCPUs (Intel Xeon).", "r²SCAN single point (20 atoms, 150 k-points, spin-polarised): 29 s on 16 vCPUs (Intel Xeon).", "Together these used 14 vCPU-minutes."]}}